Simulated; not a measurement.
{"formula": "HoCu3Fe4O12", "space_group": "Im-3", "property": "relaxed structure and formation energy", "method": {"name": "r²SCAN+U (U = 2.5 eV on Fe)", "program": "our DFT code", "known_error": "On oxides and halides with a U in our tests, it missed measured formation enthalpies by 0.03 eV per atom and volumes by 1% on average. Its competing phases and elements may have used any of our builds. Put on one zero, their energies agreed within 0.13 meV per atom in nine of ten, but about one magnetic run in fifty ended in another state."}, "notes": ["A learned potential took the relaxation's first steps, and DFT finished it. No distortion of lower symmetry was looked for, except any that an order of spins or orbitals brings, so the crystal may be unstable against one.", "The hull is built from a list of measured and predicted phases of these elements, in the same method. Most of those were relaxed by a learned potential and then loosely by DFT, which in a few left the potential's cell as it was.", "The energies of the metals with a U, and of O₂, F₂ and Cl₂, each have a shift that is fitted to measured formation enthalpies.", "The measured crystal that matches it was made under high pressure, and may be only metastable at normal pressure.", "Our list of phases has no other structure of this formula, so none was compared.", "Ho is calculated as trivalent, with its 4f electrons held in the core, so their moment and levels are left out. Its PAW file is pslibrary's, regenerated with an added f projector that was set by agreement with VASP.", "Holding 4f in the core leaves false steps in formation energy from one lanthanide to the next. In our tests against measurement, and relative to La₂O₃, the sesquioxides in plain r²SCAN are bound too weakly by 0.4 eV for each Pr, 0.25 for Nd and 0.1 for Sm, and too strongly by up to 0.1 for Tb to Er and 0.2 for Tm. Gd's and Lu's, with 4f in the valence, are 0.15 and 0.2 too weak on that scale. The steps are smaller in alloys. The energy above the hull mostly cancels these steps. r²SCAN binds monovalent Cu in oxides too weakly against divalent Cu and the metal, by about 0.1 eV for each Cu atom in our test against measurement. So it makes Cu₂O unstable against CuO and Cu, though the real one is stable. A frozen 4f shell overstates the lanthanides' contraction. In our r²SCAN tests against measured cells, insulators' volumes were typically 2% too large with Pr or Nd and 1 to 2% too small with Dy to Tm, against 0.5% too large with Y, La or Lu.", "Its gap is called direct or indirect in the zone of the magnetic cell, which is twice as large as the crystal's primitive cell and folds its bands.", "In our tests on oxides, the gap in r²SCAN with a U missed measured ones by 0.5 eV on average, and was about as often too wide as too narrow.", "r²SCAN+U can choose the wrong magnetic order, or give one to a crystal that really has none."], "values": {"formation_energy_eV_per_atom": -1.619, "energy_above_hull_meV_per_atom": 28, "band_gap_eV": 0.96, "gap_is_direct": true, "least_direct_gap_eV": 0.96, "density_g_per_cm3": 6.43, "volume_Å3_per_atom": 9.95, "magnetic_order_without_4f_moments": "antiferromagnetic", "kind_of_order_is_decided_in_this_method": true, "net_moment_without_4f_moments_μB_per_formula_unit": 0.0, "dimensions_of_bonding": 3, "is_polar": false, "nearest_neighbours_Å": {"Cu–O": 1.86, "Fe–O": 1.99, "Ho–O": 2.57}, "neighbours": {"Ho": "12 O at 2.57 Å [HoO₁₂ icosahedron]", "Cu": "4 O at 1.86 Å [CuO₄ square, angles 81 to 99°]", "Fe": "6 O at 1.99 Å [FeO₆ octahedron]", "O": "1 Cu at 1.86 Å, 2 Fe at 1.99 Å and 1 Ho at 2.57 Å"}, "shortest_distances_of_other_pairs_Å": {"Ho–Fe": 3.19, "Cu–Fe": 3.19, "Ho–Cu": 3.68, "Cu–Cu": 3.68, "Fe–Fe": 3.68}, "lowest_mixture_of_other_formulas": [{"formula": "Fe2O3", "space_group": "R-3c", "share_of_atoms": 0.5, "formation_energy_eV_per_atom": -1.703, "structure_is_from": "the Materials Project"}, {"formula": "HoCu2O4", "space_group": "I4_1/a", "share_of_atoms": 0.35, "formation_energy_eV_per_atom": -2.023, "structure_is_from": "the Materials Project"}, {"formula": "Cu3O4", "space_group": "P2_1/c", "share_of_atoms": 0.117, "formation_energy_eV_per_atom": -0.753, "structure_is_by_analogy": true}, {"formula": "O2", "share_of_atoms": 0.033}], "energy_above_that_mixture_meV_per_atom": 28}, "measured": ["Measured at 300 K: a = 7.313 Å (Yamada et al., Inorganic Chemistry, 2013; COD 4336930). That crystal was made under high pressure. The relaxed volume is 1.8% larger. In the measured cell, the relaxed fractional coordinates put every atom within 0.10 Å of its measured place. One Cu atom's 4 nearest O in the measured crystal lie at a mean of 1.94 Å, and in the relaxed one the same atoms lie at a mean of 1.86 Å. Either the calculation or the measurement may be at fault, since published coordinates are often much less sure than the cell.", "Measured: volume 9.78 Å³/atom (300 K, diffraction)."], "structure": {"cell": {"a": 7.357}, "sites": [["Ho", "2a", 0, 0, 0], ["Cu", "6b", 0, 0.5, 0.5], ["Fe", "8c", 0.25, 0.25, 0.25], ["O", "24g", 0, 0.1644, 0.3078]], "relaxed_in": "r²SCAN+U (U = 2.5 eV on Fe)", "before_relaxation": {"source": "a measured one from the Crystallography Open Database", "space_group": "Im-3", "cell": {"a": 7.313}, "sites": [["Ho", "2a", 0, 0, 0], ["Cu", "6b", 0, 0.5, 0.5], ["Fe", "8c", 0.25, 0.25, 0.25], ["O", "24g", 0, 0.1751, 0.3013]]}}, "notes_on_the_results": {"notes": ["Through its 12 O, Ho shares faces with 8 Fe, and edges with 6 Cu. Through its 4 O, Cu shares edges with 2 Ho, and corners with 8 Fe. Through its 6 O, Fe shares faces with 2 Ho, and corners with 6 Cu and 6 Fe (Fe–O–Fe 135°).", "The formation energy is relative to hcp Ho (taken without spin, though weak 5d moments would lower that metal by about 20 meV per atom in r²SCAN with 4f frozen), fcc Cu, Fe's fitted energy and O₂'s fitted energy.", "The relaxed crystal is itself among the listed phases, one from the Materials Project, and the Materials Project or the COD lists a sample in its space group.", "Occupations of the d shells' natural orbitals, out of 1 for each spin, with U = 2.5 eV on Fe: Fe, majority 1.00, 0.99 × 2, 0.98 × 2 and minority 0.28 × 2, 0.11, 0.09 × 2."]}, "run_times": {"relaxation_and_ground_state": ["Our DFT code, r²SCAN+U single point, 6 runs (20 atoms): from 12 s (6×6×6 k-mesh, light settings) to 17 s (6×6×6 k-mesh, spin-polarised, light settings) on 4 vCPUs (AMD EPYC), summing to 86 s.", "Our DFT code, r²SCAN+U single point, 8 runs (spin-polarised): from 12 s (20 atoms, 6×6×6 k-mesh, light settings) to 68 s (40 atoms, 108 k-points, light settings) on 16 vCPUs (AMD EPYC), summing to 4.5 min.", "Our DFT code, r²SCAN+U search for the lowest filling of the orbitals (20 atoms, 3×3×3 k-mesh, spin-polarised, light settings): 36 s on 4 vCPUs (AMD EPYC).", "Our DFT code, r²SCAN+U relaxation, 2 runs (spin-polarised, 5 steps): 23 s (20 atoms, 6×6×6 k-mesh) and 25 s (40 atoms, 54 k-points) on 16 vCPUs (AMD EPYC).", "Our DFT code, r²SCAN+U single point with band energies, 2 runs (40 atoms, 5×5×5 k-mesh, spin-polarised): 19 s (bands at 9 k-points) and 25 s (bands at 17 k-points) on 16 vCPUs (AMD EPYC).", "Together these used 1.8 vCPU-hours."]}}